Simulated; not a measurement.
{"formula": "Mg8Au2Ge", "space_group": "Immm", "property": "Bader charges", "method": {"name": "r²SCAN, with Bader's analysis of the density", "program": "our DFT code", "known_error": "In our tests on over 100 crystals, our DFT code's and VASP's mean charges of an element differed by 0.01 e in the median, and by about 0.3 e at most, in perchlorates, where our DFT code's match a calculation with all the electrons."}, "notes": ["Sites are numbered by element in the order of the structure's list, and are given only where an element's atoms differ by 0.05 e or more.", "A Bader charge is not an oxidation state: in a salt it's usually smaller, and in an alloy it also counts how the atoms share the space.", "Our own script averages the atoms' charges, and gives any maximum of the density on a bond between two like atoms of a non-metal or metalloid to those atoms.", "Electrons between the atoms, as in an electride, count as an atom's unless the density has a maximum there.", "The values leave out spin–orbit coupling."], "values": {"mean_charges_e": {"Mg": 1.47, "Au": -4.31, "Ge": -3.16}, "charges_of_unlike_sites_e": {"Mg1": 1.46, "Mg2": 1.4, "Mg3": 1.52}, "mean_basin_volumes_Å3": {"Mg": 7.3, "Au": 54.2, "Ge": 47.1}}, "structure": {"cell": {"a": 4.631, "b": 6.646, "c": 13.918}, "sites": [["Mg", "4g", 0, 0.2821, 0], ["Mg", "4i", 0, 0, 0.1705], ["Mg", "8l", 0, 0.2323, 0.3441], ["Au", "4j", 0.5, 0, 0.3213], ["Ge", "2b", 0, 0.5, 0.5]], "relaxed_in": "r²SCAN", "starting_structure": "a calculated one from the Alexandria database"}, "ground_state": {"method": "r²SCAN", "program": "our DFT code", "energy_above_hull_meV_per_atom": 83, "magnetic_order": "none"}, "run_times": {"this_property": ["Our DFT code, r²SCAN single point with Bader charges (11 atoms, 432 k-points): 43 s on 4 vCPUs (AMD EPYC)."]}}